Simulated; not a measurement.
{"formula": "Ca2Ni9O13", "space_group": "C2/m", "property": "magnetic moments under pressure", "method": {"name": "r²SCAN+U (U = 2.4 eV on Ni), from cells of slightly less and more volume with the shape and atoms relaxed, at 0 K", "program": "dft", "known_error": "In our tests of r²SCAN on three strongly magnetic metals, the net moment's fall with pressure was within 12% of the measured one in two of them, but three times too small in YFe₂, and in 29 crystals whose d ln m/d ln V was 1 or more, another meta-GGA found no magnetic order in half, and typically differed by a factor of two in the rest."}, "notes": ["The remaining notes are on the crystal's structure and ground state.", "r²SCAN+U can choose the wrong magnetic order, or give one to a crystal that really has none."], "caution": "The crystal's structure or ground state is in some doubt; see the notes after the results.", "structure": {"cell": {"a": 9.73, "b": 3.001, "c": 16.265, "beta": 99.33}, "sites": [["Ca", "4i", 0.2769, 0, 0.2681], ["Ni", "2a", 0, 0, 0], ["Ni", "4i", 0.1486, 0, 0.5387], ["Ni", "4i", 0.2532, 0, 0.9218], ["Ni", "4i", 0.4445, 0, 0.621], ["Ni", "4i", 0.5012, 0, 0.8395], ["O", "2d", 0, 0.5, 0.5], ["O", "4i", 0.0816, 0, 0.6409], ["O", "4i", 0.1204, 0, 0.115], ["O", "4i", 0.1264, 0, 0.8201], ["O", "4i", 0.2053, 0, 0.4284], ["O", "4i", 0.3702, 0, 0.0359], ["O", "4i", 0.395, 0, 0.7292]], "relaxed_in": "r²SCAN+U (U = 2.4 eV on Ni)", "starting_structure": "a calculated one from the Materials Project"}, "values": {"log_moment_slope_with_log_volume": 0.39, "hydrostatic_bulk_modulus_GPa": 172}, "ground_state": {"method": "r²SCAN+U", "program": "dft", "energy_above_hull_meV_per_atom": 53, "magnetic_order": "ferrimagnetic"}, "notes_on_the_results": {"notes": ["With 2% less and more volume (steps of 0.02 in ln V), and the shape and atoms relaxed, in the same magnetic order, the pressure changes by +3.60 and −3.27 GPa, which is a bulk modulus of 172 GPa. Each 1% of volume changes a by 0.31%, b by 0.30% and c by 0.38%, and the angles too.", "The integral of the spin density's size, which is 0.63 μB per atom, changes by −0.77% when squeezed and by +0.79% when stretched, so d ln m/d ln V is 0.39. The net moment doesn't change.", "The remaining notes are on the crystal's structure and ground state.", "The crystal comes out as a metal with its U, which suits insulators: a U favours moments, and an order of charges or orbitals that would open a gap can be missed."]}, "run_times": {"this_property": ["r²SCAN+U relaxation in a fixed cell, 7 runs (24 atoms, 375 k-points, spin-polarised): from 74 s (2 steps) to 2.8 min (5 steps) on 16 vCPUs (AMD EPYC), summing to 14 min."]}}